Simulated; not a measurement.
{"formula": "RbK2CuF8", "space_group": "P2/m", "property": "electric field gradients and quadrupole couplings", "method": {"name": "r²SCAN", "program": "dft", "known_error": "In our tests on 74 crystals, none a known magnet or with a U, 83 quadrupole couplings lay typically 10% from the measured ones, but small ones can be far off, and in four salts with nearly degenerate d orbitals Fe's Mössbauer splittings were mostly 1.6 to 3 times too large."}, "notes": ["The gradients are for atoms at rest. Vzz is the tensor's principal value of largest size. A coupling is the size of eQVzz/h, for the isotope's tabulated quadrupole moment Q (Stone, IAEA, INDC(NDS)-0833, 2021). A site's number counts its element's sites in the structure's order.", "The gradients are those of the magnetic state, whose order, uneven filling of the orbitals or slight distortion can give a site a gradient or an asymmetry that the structure's symmetry forbids. Where it makes a site's atoms differ, the largest is given. An NQR line leaves out the hyperfine field of that order, which would split it.", "The remaining notes are on the crystal's structure and ground state.", "r²SCAN can choose the wrong magnetic order, or give one to a crystal that really has none."], "caution": "The crystal's structure or ground state is in some doubt; see the notes after the results.", "values": {"sites": {"Rb": {"Vzz_1e21_V_per_m2": 5.37, "asymmetry": 0.67, "isotope": "87Rb", "quadrupole_coupling_size_MHz": 17.3, "highest_NQR_line_MHz": 9.29}, "K": {"Vzz_1e21_V_per_m2": 1.35, "asymmetry": 0.14, "isotope": "39K", "quadrupole_coupling_size_MHz": 1.97, "highest_NQR_line_MHz": 0.988}, "Cu": {"Vzz_1e21_V_per_m2": -14.9, "asymmetry": 0.08, "Vzz_axis": "towards a neighbouring F", "isotope": "63Cu", "quadrupole_coupling_size_MHz": 79.2, "highest_NQR_line_MHz": 39.6}, "F1": {"Vzz_1e21_V_per_m2": 17.1, "asymmetry": 0.09}, "F2": {"Vzz_1e21_V_per_m2": 25.7, "asymmetry": 0.03}, "F3": {"Vzz_1e21_V_per_m2": 25.0, "asymmetry": 0.04}}}, "structure": {"cell": {"a": 4.782, "b": 5.432, "c": 7.619, "beta": 106.23}, "sites": [["Rb", "1a", 0, 0, 0], ["K", "2n", 0.3873, 0.5, 0.7032], ["Cu", "1c", 0, 0, 0.5], ["F", "2m", 0.3248, 0, 0.718], ["F", "2n", 0.2003, 0.5, 0.9943], ["F", "4o", 0.1597, 0.2337, 0.3956]], "relaxed_in": "r²SCAN", "starting_structure": "a calculated one from the Alexandria database"}, "ground_state": {"method": "r²SCAN", "program": "dft", "energy_above_hull_meV_per_atom": 24, "magnetic_order": "antiferromagnetic"}, "notes_on_the_results": {"notes": ["By Löwdin's projections, Cu's d orbitals hold 8.72 electrons, and dxy + dx²−y² − (dxz + dyz)/2 − dz² is −0.37, with z along the axis of Vzz. These counts move charge from anions to cations, so they compare only between sites with like neighbours, and to about 0.03 electron. A positive imbalance makes Vzz more positive, but uneven p orbitals, which aren't counted, often outweigh it.", "The remaining notes are on the crystal's structure and ground state.", "The crystal's relaxation began in space group P-1 with 12 atoms in the primitive cell, and ended within 0.03 Å of the higher symmetry of space group P2/m.", "Without a U, the gap in r²SCAN of a compound with moments on an open d shell can be several times too narrow."]}, "run_times": {"this_property": ["r²SCAN single point with electric field gradients (24 atoms, 96 k-points, spin-polarised): 40 s on 16 vCPUs (Intel Xeon).", "r²SCAN single point (24 atoms, 96 k-points, spin-polarised): 99 s on 16 vCPUs (Intel Xeon).", "Together these used 37 vCPU-minutes."]}}